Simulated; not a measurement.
{"formula": "Ta3Ru4Ge", "space_group": "Pmmm", "property": "orbital make-up of the electronic states", "method": {"name": "r²SCAN, with Löwdin's projections of the states", "program": "our DFT code", "known_error": "In our tests on 61 crystals, our DFT code and VASP agreed within 0.05 eV on a centre and 1 point on a share nine times in ten, but another choice of orbitals often changes a share by 10 to 60% of itself, and typically moves a centre by 0.1 eV, or by 0.3 for an early metal's d and 0.7 for a metal's p."}, "notes": ["Our DFT code projects the states on free atoms' orbitals, made orthogonal by Löwdin's method, and our own script averages over energy, so counts and shares are approximate.", "A shell's centre is the mean energy of the middle 80% of its filled states, over all its element's atoms, and its marks are the means around their 10% and 90% points. Its count includes its share of the bonds, so a formally empty shell has one too.", "Energies are from the Fermi level, and states are counted down to −12 eV, or −17 for Ta 5d, Ge 4s and Ge 4p. A shell may have gaps between its marks, so its centre is a mean and needn't be a level. Weight in a distant band can pull a mark far out, and the centre too.", "Densities of states are of both spins, and are converged to about 5%, except beside narrow peaks and in dips. Those at the Fermi level are averaged over about 0.1 eV, so beside a steep edge they take in its tail.", "The rest of the states lies in shells that aren't named, such as most elements' outer s, or in no orbital, as between the atoms. Most metals' empty p shells aren't projected on, so their neighbours' counts and shares take in part of that weight.", "These states are calculated without spin–orbit coupling, which would split Ta 5d."], "structure": {"cell": {"a": 3.351, "b": 4.26, "c": 8.525}, "sites": [["Ta", "1a", 0, 0, 0], ["Ta", "2r", 0, 0.5, 0.2538], ["Ru", "1f", 0.5, 0.5, 0], ["Ru", "1h", 0.5, 0.5, 0.5], ["Ru", "2s", 0.5, 0, 0.2551], ["Ge", "1c", 0, 0, 0.5]], "relaxed_in": "r²SCAN", "starting_structure": "a calculated one from the Alexandria database"}, "values": {"filled_shells": {"Ta 5d": {"electrons_per_atom": 3.8, "centre_eV": -3.69, "lower_mark_eV": -5.8, "upper_mark_eV": -1.0}, "Ru 4d": {"electrons_per_atom": 7.3, "centre_eV": -3.4, "lower_mark_eV": -5.5, "upper_mark_eV": -1.3}, "Ge 4s": {"electrons_per_atom": 1.4, "centre_eV": -9.94, "lower_mark_eV": -11.4, "upper_mark_eV": -2.9}, "Ge 4p": {"electrons_per_atom": 2.8, "centre_eV": -4.83, "lower_mark_eV": -6.9, "upper_mark_eV": -1.8}}, "states_at_the_fermi_level_per_eV_per_atom": 0.66, "mean_states_per_eV_per_atom_in_ranges_from_the_fermi_level": {"−1.5 to 0 eV": 0.46, "−0.3 to 0 eV": 0.62, "0 to 0.3 eV": 0.75, "0 to 1.5 eV": 1.12}, "shares_at_the_fermi_level_percent": {"Ru 4d": 47, "Ta 5d": 41, "Ge 4p": 3, "Ge 4s": 2, "the rest": 7}, "states_at_the_fermi_level_per_eV_per_atom_of_its_element": {"Ta 5d": 0.73, "Ru 4d": 0.62, "Ge 4s": 0.12, "Ge 4p": 0.15}}, "ground_state": {"method": "r²SCAN", "program": "our DFT code", "energy_above_hull_meV_per_atom": 85, "magnetic_order": "none"}, "notes_on_the_results": {"notes": ["Within 1.5 eV of the Fermi level the density of states, per eV and atom and averaged over about 0.1 eV, is highest (1.55) at +1.30 eV. Within 1.5 eV of the Fermi level it is lowest (0.21) at −0.80 eV."]}, "run_times": {"this_property": ["Our DFT code, r²SCAN single point with density of states (8 atoms, 352 k-points, 2,560-point k-mesh for the density of states): 24 s on 16 vCPUs (AMD EPYC)."]}}